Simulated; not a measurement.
{"formula": "Gd3Ni7B2", "space_group": "P6_3/mmc", "property": "magnetic ground state among collinear orders", "method": {"name": "r²SCAN", "program": "dft", "known_error": "On compounds whose moments are Gd's in our tests, it told rightly whether a magnet has a net moment or is an antiferromagnet in 74 of 88, and gave a net moment to 14 of the 68 antiferromagnets. Its competing phases and elements may have used any of our builds. Put on one zero, their energies agreed within 0.13 meV per atom in nine of ten, but about one magnetic run in fifty ended in another state."}, "notes": ["The moments are spins alone, and a site's is that within a sphere whose radius is about 0.4 of its atom's shortest bond.", "A label such as Gd1 counts that element's sites, in the structure's order.", "The polarisation is averaged over about 0.1 eV.", "In our tests r²SCAN made most magnetic metals' net moments too large, a few by over half. A weak moment can be several times too large, and even a large one may not be real."], "caution": "Some of these results are doubtful; see the notes after them.", "values": {"magnetic_order": "ferrimagnetic", "kind_of_order_is_decided_in_this_method": false, "net_moment_μB_per_formula_unit": 7.18, "magnetisation_T": 0.53, "site_moments_μB": {"Gd1": 7.05, "Gd2": [7.12, -7.12], "Ni1": [0.14, -0.11], "Ni2": [0.07, -0.07]}, "spin_polarisation_at_fermi_level_percent": 9, "list_of_orders": [{"order": "the ground state's order (spins opposed in none of the Gd2–Gd2 pairs at 3.07 Å, half of the Gd1–Gd2 pairs at 3.11 Å and half at 4.96 Å)", "energy_meV_per_magnetic_atom": -4.5}, {"order": "spins opposed in all of the Gd2–Gd2 pairs at 3.07 Å, none of the Gd1–Gd2 pairs at 3.11 Å and all at 4.96 Å", "energy_meV_per_magnetic_atom": -3.9}, {"order": "spins opposed in half of the Gd2–Gd2 pairs at 3.07 Å, 1/4 of the Gd1–Gd2 pairs at 3.11 Å and 3/4 at 4.96 Å", "energy_meV_per_magnetic_atom": -2.5}, {"order": "parallel spins", "energy_meV_per_magnetic_atom": 0}]}, "measured": ["Measured: saturation moment per atom 1.74 μB (4.2 K, at 7 T)."], "structure": {"cell": {"a": 5.083, "c": 14.214}, "sites": [["Gd", "2c", "1/3", "2/3", 0.25], ["Gd", "4f", "1/3", "2/3", 0.0315], ["Ni", "2a", 0, 0, 0], ["Ni", "12k", 0.1652, 0.3304, 0.6503], ["B", "2b", 0, 0, 0.25], ["B", "2d", "1/3", "2/3", 0.75]], "relaxed_in": "r²SCAN", "starting_structure": "a calculated one from the Materials Project"}, "ground_state": {"method": "r²SCAN", "program": "dft", "energy_above_hull_meV_per_atom": 0}, "notes_on_the_results": {"notes": ["By their coarse meshes of k-points, the list's energies can be several meV off.", "The magnetic order is undecided, since the lowest states are too close to rank with confidence. One of them has opposed spins and no net moment, and the values are for another. Spins are parallel out to 3.07 Å, and opposed in half of the Gd1–Gd2 pairs at 3.11 Å.", "This is the lowest state found from 16 collinear starts. The list's distances and energies, per Gd, are from rougher runs with fewer k-points, on the structure relaxed from parallel spins. With the full k-points, and relaxed only where that promised a gain, this state lies 4.4 meV per Gd below parallel spins. Relaxing this order promised next to no gain, so its structure is the one to which the parallel start relaxed. The list leaves out further states, from −1.4 up."]}}